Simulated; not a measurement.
{"formula": "Cs4OsO4", "space_group": "I4/m", "property": "effective masses", "method": {"name": "r²SCAN without spin–orbit coupling or phonons, as the bare bands' conductivity masses, averaged over each edge's carriers at 300 K", "program": "The DFT code and BoltzTraP2 26.3.1"}, "notes": ["A carrier's mass is the harmonic mean over directions.", "The distance to the next band is the least at one k-point, among the states within 0.1 eV of the edge.", "The masses are averaged over magnetic domains.", "Spin–orbit coupling on its heavy atoms can change the masses markedly.", "The moments are held in their order, which a real crystal may have lost at 300 K. Another order, even of nearly the same energy, can halve or double a heavy mass.", "Values are capped at 50 mₑ. A heavier mass is only rough, and the interpolation's noise can make it far too light.", "The remaining notes are on the crystal's structure and ground state.", "With spin–orbit coupling a gap in r²SCAN is usually too narrow, so it needn't be nearer the real one than the gap without.", "The magnetic orders were compared without spin–orbit coupling, which is strong on Os, and can change which is lowest.", "r²SCAN can choose the wrong magnetic order, or give one to a crystal that really has none."], "caution": "Some of these results are doubtful; see the notes after them.", "structure": {"cell": {"a": 8.636, "c": 5.962}, "sites": [["Cs", "8h", 0.2047, 0.3941, 0], ["Os", "2a", 0, 0, 0], ["O", "8h", 0.0659, 0.7901, 0]], "relaxed_in": "r²SCAN", "starting_structure": "a calculated one from the Open Quantum Materials Database"}, "values": {"electron_mass_mₑ": 18, "electron_masses_by_direction_mₑ": {"in the ab plane": 13, "along c": "over 50"}, "electron_density_of_states_mass_mₑ": 13, "effective_density_of_conduction_states_at_300_K_per_cm3": 1.2e+21, "distance_to_the_next_conduction_band_of_its_spin_eV": 0.54, "hole_mass_mₑ": 34, "hole_masses_by_direction_mₑ": {"in the ab plane": 30, "along c": 46}, "hole_density_of_states_mass_mₑ": 18, "effective_density_of_valence_states_at_300_K_per_cm3": 1.9e+21, "distance_to_the_next_valence_band_of_its_spin_eV": 0.0}, "ground_state": {"method": "r²SCAN", "program": "dft", "energy_above_hull_meV_per_atom": 0, "magnetic_order": "antiferromagnetic"}, "notes_on_the_results": {"notes": ["Electrons: 13.1 mₑ in the ab plane and 99 along c, with a harmonic mean of 18.4. Their density-of-states mass, with all bands and valleys, is 12.9 mₑ. At the edge's own wavevector, the next band of its spin lies 0.58 eV higher. Among the states within 0.1 eV of the edge, that vertical distance falls to about 0.54 eV.", "The gap of these bands, 1.04 eV, is well under HSE06's, 2.24, so their edges may be other states than the real ones, or have other shapes.", "The magnetic cell is twice as large as the crystal's primitive cell. That folds the bands, so the next band can be the same one, brought from another wavevector.", "The remaining notes are on the crystal's structure and ground state.", "Without a U, the gap in r²SCAN of a compound with moments on an open d shell can be several times too narrow."], "on_the_method": {"known_error": "We have no test on magnets or on bands as narrow as its electrons' and holes', whose masses depend strongly on the functional, and whose real carriers often hop as small polarons."}}, "run_times": {"this_property": ["r²SCAN single point with band energies, 5 runs (18 atoms, 128 k-points, spin-polarised): from 26 s (bands at 1 k-point) to 62 s (bands at 320 k-points) on 16 vCPUs (AMD EPYC), summing to 3.5 min.", "BoltzTraP2, band interpolation and Boltzmann transport (18 atoms, 6 bands, 202 irreducible k-points): 4 s on 4 vCPUs (AMD EPYC).", "Together these used 57 vCPU-minutes."]}}